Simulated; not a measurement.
{"formula": "C9H7N3OS", "space_group": "P-1", "property": "relaxed structure and formation energy", "method": {"name": "r²SCAN+rVV10", "program": "dft", "known_error": "On molecular and organic crystals with hydrogen in our tests, none with a Hubbard U, it put 14 formation energies 0.1 eV per atom below their measured enthalpies, and made volumes 5% too small, on average. Its competing phases and elements may have used any of our builds. Put on one zero, their energies agreed within 0.13 meV per atom in nine of ten, but about one magnetic run in fifty ended in another state."}, "notes": ["The hull is built from a list of measured and predicted phases of these elements, in the same method. Most of those were relaxed by a learned potential and then loosely by DFT, which in a few left the potential's cell as it was.", "The formation energy leaves out zero-point energy, which matters with so much hydrogen, and in our tests those of compounds rich in N–H bonds lay 0.06 to 0.19 eV per atom below their measured enthalpies.", "The cohesive energy is relative to free atoms, and not to free molecules.", "An organic compound can lie far above the hull and still keep, since its bonds change only over high barriers.", "The groups are judged by their atoms' distances, and leave out bonds to metals.", "A label such as C1 counts that element's sites, in the structure's order.", "The formation energy is relative to graphite, H₂ molecules, O₂ molecules, N₂ molecules and orthorhombic S₈.", "Our list of phases has no other structure of this formula, so none was compared.", "In a crystal of molecules, the gap in r²SCAN+rVV10 was typically 35 to 45% narrower than by G₀W₀ in our tests."], "values": {"formation_energy_eV_per_atom": -0.089, "energy_above_hull_meV_per_atom": 208, "cohesive_energy_eV_per_atom": 5.14, "band_gap_eV": 2.36, "gap_is_direct": false, "least_direct_gap_eV": 2.41, "density_g_per_cm3": 1.59, "volume_Å3_per_atom": 10.24, "magnetic_order": "none", "covalent_groups_of_non_metals_per_formula_unit": {"C9H7N3OS": 1}, "dimensions_of_bonding": 0, "is_polar": false, "nearest_neighbours_Å": {"H–N": 1.02, "C–H": 1.08, "C–O": 1.23, "C–N": 1.31, "C–C": 1.35, "C–S": 1.74}, "neighbours": {"C1": "2 N at 1.31 and 1.33 Å (123° apart) and 1 S at 1.78 Å", "C2": "1 H at 1.09 Å, 1 N at 1.33 Å and 1 C at 1.39 Å (N–C–C 123°)", "C3, C7, C8 and C9": "1 H at 1.08 to 1.09 Å and 2 C at 1.35 to 1.45 Å (C–C–C 118 to 124°)", "C4": "2 C at 1.35 and 1.49 Å (123° apart) and 1 S at 1.74 Å", "C5": "1 O at 1.23 Å, 1 N at 1.36 Å and 1 C at 1.49 Å", "C6": "1 N at 1.35 Å and 2 C at 1.40 and 1.45 Å", "H1, H3, H5, H6 and H7": "1 C at 1.08 to 1.09 Å", "H2": "1 N at 1.03 Å, facing 1 N at 1.87 Å (N–H···N 175°)", "H4": "1 N at 1.02 Å, facing 1 O at 1.78 Å (N–H···O 158°)", "O": "1 C at 1.23 Å", "N1 and N3": "2 C at 1.33 to 1.36 Å (111 to 119° apart)", "N2": "2 H at 1.02 and 1.03 Å (122° apart) and 1 C at 1.31 Å", "S": "2 C at 1.74 and 1.78 Å (88° apart)"}, "lowest_mixture_of_other_formulas": [{"formula": "C", "share_of_atoms": 0.373}, {"formula": "NH4CH2O2N", "space_group": "Ibam", "share_of_atoms": 0.262, "formation_energy_eV_per_atom": -0.731, "structure_is_from": "the Materials Project"}, {"formula": "C3H6N6", "space_group": "P2_1/c", "share_of_atoms": 0.159, "formation_energy_eV_per_atom": -0.23}, {"formula": "(NH4)2S5", "space_group": "P2_1/c", "share_of_atoms": 0.119, "formation_energy_eV_per_atom": -0.3, "structure_is_from": "the Materials Project"}, {"formula": "(NH4)2S", "space_group": "Fm-3m", "share_of_atoms": 0.087, "formation_energy_eV_per_atom": -0.377, "structure_is_from": "OQMD"}], "energy_above_that_mixture_meV_per_atom": 208}, "measured": ["Measured at 298 K: a = 6.677 Å, b = 8.191 Å, c = 9.319 Å, α = 71.48°, β = 79.50° and γ = 73.31° (Chowdhry et al., Journal of the Chemical Society, Perkin Transactions 2, 2000; COD 7213391). The relaxed volume is 6.6% smaller. In the measured cell, the relaxed fractional coordinates put every atom but H within 0.10 Å of its measured place, and every H within 0.25 Å. A measured place of H is often rough, above all where it was found with X-rays, which hardly see H and put it too near the atom that it is bonded to.", "Measured: volume 10.97 Å³/atom (298 K, diffraction)."], "structure": {"cell": {"a": 6.599, "b": 7.873, "c": 9.298, "alpha": 70.05, "beta": 78.97, "gamma": 72.08}, "sites": [["C", "2i", 0.0086, 0.3848, 0.3276], ["C", "2i", 0.1443, 0.109, 0.8192], ["C", "2i", 0.2738, 0.0934, 0.6851], ["C", "2i", 0.2962, 0.3048, 0.1341], ["C", "2i", 0.3536, 0.3649, 0.2533], ["C", "2i", 0.3835, 0.2119, 0.8969], ["C", "2i", 0.4336, 0.2719, 0.0134], ["C", "2i", 0.4675, 0.1399, 0.658], ["C", "2i", 0.4756, 0.8011, 0.2348], ["H", "2i", -0.0057, 0.0695, 0.8463], ["H", "2i", 0.1871, 0.5217, 0.5038], ["H", "2i", 0.2229, 0.0452, 0.6054], ["H", "2i", 0.3071, 0.5939, 0.6233], ["H", "2i", 0.3266, 0.7624, 0.2522], ["H", "2i", 0.4282, 0.8683, 0.4462], ["H", "2i", 0.4085, 0.7079, 0.9949], ["O", "2i", 0.4624, 0.6322, 0.7409], ["N", "2i", 0.184, 0.4143, 0.3536], ["N", "2i", 0.1746, 0.5838, 0.588], ["N", "2i", 0.1958, 0.1675, 0.9222], ["S", "2i", 0.0312, 0.2936, 0.1731]], "relaxed_in": "r²SCAN+rVV10", "before_relaxation": {"source": "a measured one from the Crystallography Open Database", "space_group": "P-1", "cell": {"a": 6.677, "b": 8.191, "c": 9.319, "alpha": 71.48, "beta": 79.5, "gamma": 73.31}, "sites": [["C", "2i", 0.0038, 0.3904, 0.3243], ["C", "2i", 0.1528, 0.1065, 0.8159], ["C", "2i", 0.2842, 0.0895, 0.6879], ["C", "2i", 0.2874, 0.308, 0.1356], ["C", "2i", 0.3436, 0.3687, 0.255], ["C", "2i", 0.3797, 0.2096, 0.9007], ["C", "2i", 0.4246, 0.2711, 0.0193], ["C", "2i", 0.4718, 0.1354, 0.6661], ["C", "2i", 0.4773, 0.8048, 0.2259], ["H", "2i", 0.0259, 0.0752, 0.8299], ["H", "2i", 0.1868, 0.5258, 0.5198], ["H", "2i", 0.2473, 0.0477, 0.6171], ["H", "2i", 0.2915, 0.5849, 0.6266], ["H", "2i", 0.35, 0.7748, 0.2375], ["H", "2i", 0.4363, 0.8738, 0.4205], ["H", "2i", 0.4409, 0.7143, 0.9862], ["O", "2i", 0.4766, 0.6274, 0.7387], ["N", "2i", 0.1772, 0.4177, 0.3534], ["N", "2i", 0.1768, 0.5758, 0.5948], ["N", "2i", 0.1959, 0.1656, 0.922], ["S", "2i", 0.0249, 0.2998, 0.1719]]}}, "notes_on_the_results": {"notes": ["DFT reaches this structure both by itself and after a learned potential has taken the relaxation's first steps. No distortion of lower symmetry was looked for, except any that an order of spins or orbitals brings, so the crystal may be unstable against one.", "Its volume ends 7% smaller than in the measured structure from which it began. The calculation leaves out thermal and zero-point expansion.", "The strongest bonds, judged by their lengths, form separate C₉H₇ON₃S groups, and the shortest contact between those is H–O at 1.78 Å. Between atoms other than H it is O–N at 2.76 Å.", "No moments survive from a start with parallel spins.", "The band gap is indirect, from a point near k = (0.42, 0.31, −0.07) to the zone-boundary point k = (0, 0, 0.5). The least direct gap lies at a point near k = (0.34, 0.17, −0.08). Here k is in the reciprocal axes of the conventional cell."]}, "run_times": {"relaxation_and_ground_state": ["The learned potential PET-MAD, first guess at the structure, which DFT may not use (42 atoms): 46 s on 4 vCPUs (AMD EPYC).", "r²SCAN+rVV10 single point, 2 runs (42 atoms, 24 k-points, spin-polarised): 11 to 16 s each on 16 vCPUs.", "r²SCAN+rVV10 relaxation, 4 runs (42 atoms): from 10 s (24 k-points, 2 steps) to 34 s (24 k-points, 15 steps) on 16 vCPUs, summing to 69 s.", "r²SCAN+rVV10 single point with band energies, 3 runs (42 atoms, 24 k-points): from 12 s (bands at 31 k-points) to 20 s (bands at 117 k-points) on 16 vCPUs, summing to 44 s.", "Together these used 40 vCPU-minutes."]}}